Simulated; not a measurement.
{"formula": "Ba2Mg4Sn3Sb", "space_group": "P-4m2", "property": "Mössbauer parameters", "of": {"nucleus": "119Sn"}, "method": {"name": "r²SCAN", "program": "dft", "known_error": "In our tests its isomer shifts missed 27 measured ones by 0.12 mm/s on average, and its splittings were typically a quarter off, and too large for tin(II)."}, "notes": ["The parameters are for atoms at rest. Velocities are for the γ ray of 23.87 keV. The splitting has the sign of eQVzz, for the excited level's tabulated quadrupole moment Q of −132 mb (Stone, IAEA, INDC(NDS)-0833, 2021). A site's number counts its element's sites in the structure's order.", "The isomer shift is against CaSnO₃ or SnO₂, from the density at the nucleus by a straight line that is fitted to the measured shifts of 27 sites. How well it ranks similar crystals hasn't been tested.", "Spin–orbit coupling is left out, which can move the gradients at and beside Sn and Sb. In our tests it moved some heavy elements' by next to nothing, and Bi's in Bi₂Se₃ by over half."], "values": {"sites": {"Sn1": {"isomer_shift_mm_per_s": 2.33, "quadrupole_splitting_mm_per_s": 2.18, "Vzz_1e21_V_per_m2": -26.3, "asymmetry": 0, "Vzz_axis": "along c"}, "Sn2": {"isomer_shift_mm_per_s": 1.78, "quadrupole_splitting_mm_per_s": -0.06, "Vzz_1e21_V_per_m2": 0.73, "asymmetry": 0.18, "Vzz_axis": "along c (towards a neighbouring Mg)"}}, "mean_isomer_shift_mm_per_s": 1.97}, "structure": {"cell": {"a": 4.973, "c": 11.91}, "sites": [["Ba", "2g", 0, 0.5, 0.2531], ["Mg", "1a", 0, 0, 0], ["Mg", "1b", 0.5, 0.5, 0], ["Mg", "2g", 0, 0.5, 0.6301], ["Sn", "1c", 0.5, 0.5, 0.5], ["Sn", "2g", 0, 0.5, 0.865], ["Sb", "1d", 0, 0, 0.5]], "relaxed_in": "r²SCAN", "starting_structure": "a calculated one from the Alexandria database"}, "ground_state": {"method": "r²SCAN", "program": "dft", "energy_above_hull_meV_per_atom": 67, "magnetic_order": "none"}, "notes_on_the_results": {"notes": ["By Löwdin's projections, Sn1's valence shell holds 1.68 s and 3.32 p electrons, of which the p orbital along the axis of Vzz holds 1.37 electrons, and the two across it 0.98 each on average; Sn2's valence shell holds 1.57 s and 4.05 p electrons, of which the p orbital along the axis of Vzz holds 1.36 electrons, and the two across it 1.34 each on average. These counts move charge from anions to cations, so they compare only between sites with like neighbours, and to about 0.03 electron. In our tests such counts followed large changes of a gradient, but not always those of about 10%. In a few test crystals an s electron was worth about +3.6 mm/s of shift, and a p electron −0.4."]}, "run_times": {"this_property": ["r²SCAN single point with electric field gradients, 2 runs (10 atoms): 14 s (648 k-points) and 26 s (1,352 k-points) on 16 vCPUs (AMD EPYC).", "r²SCAN single point (10 atoms, 294 k-points): 37 s on 4 vCPUs (AMD EPYC).", "Together these used 13 vCPU-minutes."]}}